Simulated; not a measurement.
{"formula": "Hf2InP", "space_group": "R3m", "property": "plasma frequency and Fermi velocity", "method": {"name": "r²SCAN", "program": "The DFT code and BoltzTraP2 26.3.1", "known_error": "In our tests on 28 metals, its plasma frequencies missed the measured ones by 13% in the median and were mostly too high, most of all in the magnets Fe and FeSn, at 1.7 and 2.6 times the measured."}, "notes": ["BoltzTraP2 interpolated the bands from 256 irreducible k-points. The sums over the Fermi surface are at 300 K, without spin–orbit coupling. The plasma frequency is Drude's, unscreened. All electrons are taken to have one mean free path λ, which isn't calculated. Correlations that make electrons heavier are left out."], "values": {"plasma_frequency_eV": 3.7, "rms_fermi_velocity_1e5_m_per_s": 5.08, "resistivity_times_mean_free_path_1e-16_ohm_m2": 19.1, "lowest_plasma_frequency_eV": 3.2, "highest_plasma_frequency_eV": 3.93, "resistivity_times_mean_free_path_along_best_axis_1e-16_ohm_m2": 17.5, "resistivity_times_mean_free_path_along_worst_axis_1e-16_ohm_m2": 23.3}, "structure": {"cell": {"a": 3.527, "c": 22.973}, "sites": [["Hf", "3a", 0, 0, 0], ["Hf", "3a", 0, 0, 0.2047], ["In", "3a", 0, 0, 0.4351], ["P", "3a", 0, 0, 0.6027]], "relaxed_in": "r²SCAN", "starting_structure": "a calculated one from the Alexandria database"}, "ground_state": {"method": "r²SCAN", "program": "dft", "energy_above_hull_meV_per_atom": 60, "magnetic_order": "none"}, "notes_on_the_results": {"notes": ["The plasma frequency is 3.93 eV in the ab plane and 3.20 along c, with a root mean square of 3.70. On their own k-mesh, these sums have 0.42 states per eV and atom at the Fermi level.", "The resistivity times λ is 17.5 × 10⁻¹⁶ Ω m² in the ab plane and 23.3 along c, with a harmonic mean of 19.1."]}, "run_times": {"this_property": ["r²SCAN single point with band energies, 3 runs (4 atoms, 675 k-points): from 12 s (bands at 104 k-points) to 30 s (bands at 320 k-points) on 4 vCPUs (AMD EPYC), summing to 61 s.", "BoltzTraP2, band interpolation and Boltzmann transport, 2 runs (4 atoms, 3 bands): 9 s (104 irreducible k-points) and 9 s (256 irreducible k-points) on 4 vCPUs (Intel Xeon).", "Together these used 5.3 vCPU-minutes."]}}